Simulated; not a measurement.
{"formula": "SnNb2O6", "space_group": "R3m", "property": "electric field gradients and quadrupole couplings", "method": {"name": "r²SCAN", "program": "dft", "known_error": "In our tests on 74 crystals, 83 quadrupole couplings of various elements lay typically 10% from the measured ones, and within 25% four times in five, though small ones can be far off."}, "notes": ["The gradients are for atoms at rest. Vzz is the tensor's principal value of largest size. A coupling is the size of eQVzz/h, for the isotope's tabulated quadrupole moment Q (Stone, IAEA, INDC(NDS)-0833, 2021). A site's number counts its element's sites in the structure's order.", "Spin–orbit coupling is left out, which can move the gradients at and beside Sn. In our tests it moved some heavy elements' by next to nothing, and Bi's in Bi₂Se₃ by over half.", "The remaining notes are on the crystal's structure and ground state.", "The gap in r²SCAN is typically 20 to 30% too narrow, by our tests."], "caution": "The crystal's structure or ground state is in some doubt; see the notes after the results.", "structure": {"cell": {"a": 10.583, "c": 11.589}, "sites": [["Sn", "3a", 0, 0, 0], ["Sn", "3a", 0, 0, 0.2716], ["Sn", "3a", 0, 0, 0.6116], ["Nb", "18c", 0.0169, 0.3383, 0.1366], ["O", "9b", 0.0892, 0.9108, 0.1287], ["O", "9b", 0.1554, 0.8446, 0.789], ["O", "9b", 0.1799, 0.8201, 0.5136], ["O", "9b", 0.2339, 0.7661, 0.1764], ["O", "18c", 0.0499, 0.381, 0.9837]], "relaxed_in": "r²SCAN", "starting_structure": "a guess, made by putting other elements into another crystal's structure, and relaxing or resizing it with learned potentials"}, "values": {"sites": {"Sn1": {"Vzz_1e21_V_per_m2": -24.3, "asymmetry": 0.0}, "Sn2": {"Vzz_1e21_V_per_m2": -18.9, "asymmetry": 0.0}, "Sn3": {"Vzz_1e21_V_per_m2": -17.8, "asymmetry": 0.0}, "Nb": {"Vzz_1e21_V_per_m2": 7.35, "asymmetry": 0.34, "Vzz_axis": "at right angles to c", "isotope": "93Nb", "quadrupole_coupling_size_MHz": 56.9, "highest_NQR_line_MHz": 9.39}, "O1": {"Vzz_1e21_V_per_m2": 3.26, "asymmetry": 0.54, "isotope": "17O", "quadrupole_coupling_size_MHz": 2.02, "highest_NQR_line_MHz": 0.577}, "O2": {"Vzz_1e21_V_per_m2": -2.22, "asymmetry": 0.42, "isotope": "17O", "quadrupole_coupling_size_MHz": 1.38, "highest_NQR_line_MHz": 0.4}, "O3": {"Vzz_1e21_V_per_m2": -2.7, "asymmetry": 0.09, "isotope": "17O", "quadrupole_coupling_size_MHz": 1.67, "highest_NQR_line_MHz": 0.5}, "O4": {"Vzz_1e21_V_per_m2": 5.83, "asymmetry": 0.7, "isotope": "17O", "quadrupole_coupling_size_MHz": 3.61, "highest_NQR_line_MHz": 1.0}, "O5": {"Vzz_1e21_V_per_m2": -1.08, "asymmetry": 0.51, "isotope": "17O", "quadrupole_coupling_size_MHz": 0.671, "highest_NQR_line_MHz": 0.192}}}, "ground_state": {"method": "r²SCAN", "program": "dft", "energy_above_hull_meV_per_atom": 30, "magnetic_order": "none"}, "notes_on_the_results": {"notes": ["By Löwdin's projections, Nb's d orbitals hold 3.02 electrons, and dxy + dx²−y² − (dxz + dyz)/2 − dz² is +0.07, with z along the axis of Vzz. These counts move charge from anions to cations, so they compare only between sites with like neighbours, and to about 0.03 electron. A positive imbalance makes Vzz more positive, but uneven p orbitals, which aren't counted, often outweigh it.", "The remaining notes are on the crystal's structure and ground state.", "The crystal lies 30 meV per atom above another structure of this formula, a measured one (COD 9004194) in space group C2/c."]}, "run_times": {"this_property": ["r²SCAN single point with electric field gradients (27 atoms, 5×5×5 k-mesh): 11 s on 16 vCPUs (AMD EPYC).", "r²SCAN single point (27 atoms, 5×5×5 k-mesh): 15 s on 16 vCPUs (AMD EPYC).", "Together these used 6.9 vCPU-minutes."]}}